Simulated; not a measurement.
{"formula": "Sc6PSe2S3", "space_group": "C2/m", "property": "Bader charges", "method": {"name": "r²SCAN, with Bader's analysis of the density", "program": "our DFT code", "known_error": "In our tests on over 100 crystals, our DFT code's and VASP's mean charges of an element differed by 0.01 e in the median, and by about 0.3 e at most, in perchlorates, where our DFT code's match a calculation with all the electrons."}, "notes": ["A Bader charge is not an oxidation state: in a salt it's usually smaller, and in an alloy it also counts how the atoms share the space.", "Our own script averages the atoms' charges, and gives any maximum of the density on a bond between two like atoms of a non-metal or metalloid to those atoms.", "Electrons between the atoms, as in an electride, count as an atom's unless the density has a maximum there."], "structure": {"cell": {"a": 6.524, "b": 11.3, "c": 6.49, "beta": 109.56}, "sites": [["Sc", "4i", 0.2237, 0, 0.7414], ["Sc", "8j", 0.2416, 0.156, 0.2599], ["P", "2a", 0, 0, 0], ["Se", "4g", 0, 0.334, 0], ["S", "2d", 0, 0.5, 0.5], ["S", "4h", 0, 0.1723, 0.5]], "relaxed_in": "r²SCAN", "starting_structure": "a calculated one from the Alexandria database"}, "values": {"mean_charges_e": {"Sc": 1.63, "P": -2.02, "Se": -1.44, "S": -1.62}, "mean_basin_volumes_Å3": {"Sc": 11.0, "P": 27.0, "Se": 28.3, "S": 25.3}}, "ground_state": {"method": "r²SCAN", "program": "our DFT code", "energy_above_hull_meV_per_atom": 27, "magnetic_order": "none"}, "run_times": {"this_property": ["Our DFT code, r²SCAN single point with Bader charges (12 atoms, 448 k-points): 20 s on 16 vCPUs (AMD EPYC)."]}}